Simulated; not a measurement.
{"material": "amorphous SiO₂/largely crystalline HfO₂ with an oxide layer of 75% Na and 25% Ga", "family": "dipole layers between amorphous silica and largely crystalline hafnia", "design": {"dopant": "Ga", "codopant": "Na", "share": 75}, "added_cations_1e14_per_cm2": {"Ga": 1.81, "Na": 5.44}, "method": "Learned potentials made this structure. NEP89 quenched the two films, and PET-MAD relaxed them, and then, with every mass set to 25 u, melted the middle of the stack at 5000 K, held it at 3200 K for 4.5 ps, cooled it to 1400 K in 9 ps and then to 100 K, and relaxed it. r²SCAN at 500 eV (PAW, Γ point, dipole correction) then relaxed it for up to 12 steps, towards 0.12 eV/Å. Atoms tagged 0 stayed where the potentials put them, and those tagged 2 moved as one body. The undoped stacks' and crystalline oxides' values were calculated beforehand in the DFT code, with the same PAW files. A threshold shift is the vacuum step of a blank, which is the same stack with a layer of HfO₂, less this stack's.", "check_against_measurements": "This method missed its check: for six elements, differences between mean shifts were 0.32 V off, where 0.25 was allowed and predicting no change gives 0.44. That supports a large change's direction, and not its size. The other quantities are unchecked. No measured shift was compared for Ga. No measured shift was compared for Na.", "limits": "There is no silicon channel, gate metal or fixed charge, and the layer was put at the interface by hand. The potentials have no explicit long-range electrostatics. PET-MAD's energies favour large dipoles more than r²SCAN's do, so it probably exaggerates differences between layers. The slab's free faces can set its gap. The melt's height is fixed by an assumed volume for each oxide, which the added thickness mostly repeats.", "note": "This is one small glass. Its step scatters from glass to glass by 0.6 to 1.2 V, depending on the layer, so only the mean of many is a prediction. A state's shares are as the DFT code divides it among the atoms, and another division would give other shares.", "zero_of_the_shifts": "The blank only adds HfO₂ to HfO₂, which should shift nothing, yet its vacuum step lies 0.26 ± 0.05 V from that of the stack with no layer, for an unknown cause. So the zero of these shifts is unsure by about that much, and those from the blank were mostly more negative than the measured ones.", "threshold_shift_of_all_cells_V": {"mean": -1.174, "standard_error": 0.081, "cells": 125, "mean_from_the_stack_with_no_layer": -0.91}, "r2SCAN": {"vacuum_step_hafnia_less_silica_eV": 0.051, "slab_gap_eV": 3.998, "highest_filled_state_shares": {"O": 0.96, "Si": 0.0, "Hf": 0.04, "Na": 0.0, "Ga": 0.0}, "lowest_empty_state_shares": {"O": 0.62, "Si": 0.12, "Hf": 0.09, "Na": 0.06, "Ga": 0.11}, "threshold_shift_V": -1.595, "largest_force_left_eV_per_angstrom": 0.154, "dopants": {"Ga": {"effective_coordination_number": 3.85, "oxygen_bond_angstrom": 1.865, "share_of_its_oxygens_on_Si": 0.38, "share_of_its_oxygens_on_Hf": 0.75}, "Na": {"effective_coordination_number": 4.42, "oxygen_bond_angstrom": 2.331, "share_of_its_oxygens_on_Si": 0.33, "share_of_its_oxygens_on_Hf": 0.74}}, "Si_O_Si_bridges": 44, "oxygens_on_one_Si": 8, "O_O_bonds": 0}, "structure_from_the_learned_potentials": {"cell_angstrom": [10.5, 10.5, 28.0], "elements": "O Si Si Si O O O Si O O O O O O O Si O O Si Si O O Si O O Si O O Si O Si O Si O Si O O O Si O O O O O Si Si O O O Si O O O O Si O O Si O O O O O Si O Si O Si Si Si O O O O O Hf O Hf O O Hf Hf Hf Hf Hf O O O Hf O O O O Hf O Hf O O O O O O O O O O O O O Hf O Hf Hf O Hf Hf O O O O Hf Hf O O O Hf O O Hf O Hf Hf Hf O O O Hf O O O O Hf O O Na O O Na Na Ga O O Na O Ga Na O Na", "tags": "11101010011010101100010010001110100001111110111101101010100001010011101011112111111121212122222122121222122212212221111121112221112222112212212111111111111111", "positions_angstrom": [[0.058, 5.346, 9.899], [6.717, 9.859, 10.229], [3.928, 8.56, 15.064], [6.634, 8.382, 7.403], [6.188, 1.733, 12.408], [3.826, 2.789, 8.718], [7.772, 0.556, 10.269], [9.465, 2.589, 8.171], [0.504, 2.255, 7.707], [7.603, 7.121, 13.26], [8.293, 6.678, 10.457], [0.215, 10.23, 7.664], [7.005, 8.836, 11.436], [9.564, 5.928, 5.983], [5.281, 0.08, 10.451], [0.152, 10.073, 6.029], [1.722, 0.921, 12.618], [6.914, 3.929, 11.167], [8.408, 1.641, 5.734], [4.251, 2.934, 7.178], [5.741, 6.997, 7.405], [4.278, 0.244, 12.855], [5.97, 5.375, 7.326], [7.142, 5.053, 6.262], [5.999, 6.392, 11.182], [5.689, 0.572, 5.996], [8.088, 7.968, 6.86], [10.138, 7.206, 8.294], [1.155, 0.084, 11.35], [0.569, 6.538, 16.047], [6.021, 4.978, 10.339], [8.391, 1.663, 7.369], [3.494, 3.365, 10.184], [6.766, 9.087, 8.845], [2.854, 0.858, 6.042], [1.548, 0.157, 5.37], [4.211, 0.313, 5.326], [1.485, 0.707, 9.885], [9.787, 6.757, 9.8], [4.007, 4.445, 15.993], [4.431, 4.654, 10.484], [1.812, 9.118, 11.688], [2.005, 3.82, 10.581], [4.683, 4.481, 6.879], [1.043, 7.689, 11.9], [2.92, 0.589, 13.665], [1.96, 6.373, 11.459], [9.495, 2.323, 9.758], [3.076, 2.492, 6.117], [7.226, 2.99, 12.445], [10.424, 7.877, 10.757], [6.43, 4.784, 8.762], [0.115, 4.751, 12.398], [9.149, 4.119, 7.774], [7.326, 7.265, 11.679], [2.651, 0.53, 7.652], [3.358, 7.11, 14.55], [9.586, 7.378, 6.76], [9.504, 0.503, 5.335], [8.792, 3.213, 5.335], [6.974, 1.133, 5.145], [3.895, 2.206, 11.211], [6.045, 9.573, 6.49], [4.925, 1.082, 11.653], [5.433, 1.809, 7.033], [8.686, 4.574, 6.28], [10.048, 0.199, 11.434], [9.008, 1.326, 10.934], [1.037, 4.996, 11.133], [1.196, 0.878, 8.286], [8.644, 2.252, 12.205], [10.424, 8.464, 5.863], [8.355, 2.508, 19.209], [9.476, 5.03, 18.163], [2.078, 9.998, 18.46], [9.121, 0.229, 16.434], [10.258, 1.157, 21.039], [3.317, 8.235, 18.563], [5.171, 7.472, 19.158], [7.053, 3.705, 13.857], [7.948, 3.879, 15.63], [0.219, 9.465, 18.856], [10.26, 2.982, 18.642], [6.651, 8.824, 18.592], [6.758, 4.936, 22.428], [1.385, 7.752, 19.23], [5.009, 8.888, 22.792], [7.193, 7.627, 16.791], [5.009, 7.52, 21.322], [3.756, 8.561, 16.64], [3.254, 3.686, 20.842], [6.758, 6.404, 21.033], [10.261, 3.685, 20.845], [10.257, 4.934, 22.431], [3.256, 1.156, 21.037], [10.406, 5.528, 14.266], [5.005, 3.639, 22.793], [1.51, 8.885, 22.794], [5.45, 8.739, 14.562], [10.257, 6.404, 21.038], [4.751, 9.975, 18.664], [1.51, 3.638, 22.805], [1.507, 0.827, 22.855], [8.508, 0.831, 22.853], [5.763, 1.826, 16.115], [8.504, 6.083, 22.852], [6.765, 3.683, 20.845], [5.009, 0.829, 22.847], [10.137, 0.798, 18.209], [5.008, 2.27, 21.321], [6.765, 8.933, 20.839], [2.577, 5.858, 15.94], [1.507, 7.519, 21.319], [1.507, 6.081, 22.852], [8.508, 7.522, 21.32], [1.044, 2.645, 15.379], [0.224, 0.828, 15.379], [9.97, 8.829, 17.123], [1.656, 4.573, 14.619], [1.606, 2.302, 19.297], [10.258, 10.182, 22.425], [3.359, 1.036, 18.694], [5.024, 2.233, 19.105], [8.649, 5.822, 15.485], [3.26, 6.405, 21.037], [6.76, 10.185, 22.424], [10.26, 8.934, 20.838], [8.426, 7.743, 19.101], [6.729, 2.07, 17.941], [8.183, 9.66, 15.007], [1.507, 2.272, 21.328], [8.51, 2.274, 21.326], [3.257, 10.181, 22.424], [8.513, 3.639, 22.803], [9.809, 3.588, 14.768], [0.452, 7.393, 13.357], [3.257, 4.934, 22.429], [6.761, 1.156, 21.034], [8.426, 2.137, 16.515], [5.01, 6.081, 22.855], [8.511, 8.888, 22.795], [9.28, 6.75, 17.245], [3.257, 8.933, 20.837], [2.996, 1.991, 14.474], [0.692, 8.908, 15.043], [2.834, 9.721, 14.547], [7.4, 0.04, 17.84], [6.292, 0.412, 14.415], [7.507, 4.989, 19.259], [4.19, 2.654, 15.882], [0.847, 3.51, 17.073], [6.8, 4.065, 17.282], [4.045, 6.29, 12.488], [2.966, 1.866, 16.994], [7.202, 8.119, 14.893], [2.929, 4.285, 18.748], [3.101, 6.303, 17.783], [5.414, 5.902, 17.254]]}, "structure_after_r2SCAN": {"cell_angstrom": [10.5, 10.5, 28.0], "elements": "O Si Si Si O O O Si O O O O O O O Si O O Si Si O O Si O O Si O O Si O Si O Si O Si O O O Si O O O O O Si Si O O O Si O O O O Si O O Si O O O O O Si O Si O Si Si Si O O O O O Hf O Hf O O Hf Hf Hf Hf Hf O O O Hf O O O O Hf O Hf O O O O O O O O O O O O O Hf O Hf Hf O Hf Hf O O O O Hf Hf O O O Hf O O Hf O Hf Hf Hf O O O Hf O O O O Hf O O Na O O Na Na Ga O O Na O Ga Na O Na", "tags": "11101010011010101100010010001110100001111110111101101010100001010011101011112111111121212122222122121222122212212221111121112221112222112212212111111111111111", "positions_angstrom": [[-0.041, 5.335, 9.923], [6.739, 9.855, 10.228], [4.093, 8.338, 14.902], [6.634, 8.382, 7.403], [6.175, 1.879, 12.353], [3.826, 2.789, 8.718], [7.921, 0.416, 10.29], [9.465, 2.589, 8.171], [0.504, 2.255, 7.707], [7.68, 7.09, 13.215], [8.25, 6.786, 10.387], [0.215, 10.23, 7.664], [6.862, 8.825, 11.455], [9.564, 5.928, 5.983], [5.382, 0.227, 10.336], [0.152, 10.073, 6.029], [1.897, 0.846, 12.646], [7.096, 3.961, 11.095], [8.408, 1.641, 5.734], [4.251, 2.934, 7.178], [5.741, 6.997, 7.405], [4.452, 0.138, 12.754], [5.97, 5.375, 7.326], [7.142, 5.053, 6.262], [6.008, 6.349, 11.183], [5.689, 0.572, 5.996], [8.088, 7.968, 6.86], [10.138, 7.206, 8.294], [1.259, 0.062, 11.37], [0.886, 6.347, 15.997], [6.082, 4.948, 10.347], [8.391, 1.663, 7.369], [3.502, 3.326, 10.186], [6.766, 9.087, 8.845], [2.854, 0.858, 6.042], [1.548, 0.157, 5.37], [4.211, 0.313, 5.326], [1.513, 0.693, 9.879], [9.768, 6.784, 9.808], [4.417, 4.386, 15.702], [4.52, 4.53, 10.552], [1.879, 9.073, 11.646], [2.012, 3.832, 10.437], [4.683, 4.481, 6.879], [1.112, 7.645, 11.866], [3.137, 0.456, 13.644], [1.982, 6.342, 11.314], [9.507, 2.292, 9.752], [3.076, 2.492, 6.117], [7.32, 3.041, 12.409], [10.438, 7.867, 10.779], [6.43, 4.784, 8.762], [0.263, 4.623, 12.374], [9.149, 4.119, 7.774], [7.3, 7.272, 11.672], [2.651, 0.53, 7.652], [3.604, 6.965, 14.183], [9.586, 7.378, 6.76], [9.504, 0.503, 5.335], [8.792, 3.213, 5.335], [6.974, 1.133, 5.145], [3.81, 2.135, 11.206], [6.045, 9.573, 6.49], [4.976, 1.124, 11.602], [5.433, 1.809, 7.033], [8.686, 4.574, 6.28], [10.167, 0.224, 11.507], [9.089, 1.281, 10.949], [1.046, 4.973, 11.056], [1.196, 0.878, 8.286], [8.676, 2.187, 12.209], [10.424, 8.464, 5.863], [8.726, 2.2, 19.135], [9.938, 4.702, 18.043], [2.411, 9.67, 18.31], [9.437, -0.009, 16.353], [10.625, 0.808, 20.943], [3.614, 7.848, 18.459], [5.502, 7.162, 19.063], [7.246, 3.799, 13.789], [8.124, 3.605, 15.606], [0.553, 9.148, 18.761], [10.63, 2.603, 18.467], [6.972, 8.53, 18.477], [7.125, 4.587, 22.331], [1.706, 7.425, 19.122], [5.377, 8.539, 22.696], [7.421, 7.434, 16.728], [5.377, 7.171, 21.225], [3.619, 7.941, 16.399], [3.621, 3.336, 20.746], [7.125, 6.055, 20.937], [10.629, 3.336, 20.748], [10.625, 4.585, 22.334], [3.623, 0.807, 20.94], [10.634, 5.385, 14.258], [5.372, 3.29, 22.696], [1.878, 8.536, 22.697], [5.639, 8.702, 14.707], [10.624, 6.055, 20.941], [5.04, 9.546, 18.353], [1.877, 3.289, 22.708], [1.874, 0.478, 22.758], [8.875, 0.482, 22.757], [6.373, 1.956, 15.835], [8.872, 5.734, 22.755], [7.132, 3.334, 20.748], [5.376, 0.48, 22.75], [10.467, 0.476, 18.132], [5.376, 1.921, 21.224], [7.133, 8.584, 20.742], [2.964, 5.783, 15.824], [1.875, 7.17, 21.223], [1.874, 5.732, 22.755], [8.876, 7.172, 21.223], [1.222, 2.475, 15.093], [0.506, 0.602, 15.244], [10.249, 8.576, 17.032], [1.915, 4.464, 14.553], [1.963, 1.93, 19.173], [10.625, 9.832, 22.328], [3.733, 0.682, 18.598], [5.457, 1.785, 19.082], [8.892, 5.593, 15.479], [3.627, 6.056, 20.941], [7.128, 9.836, 22.327], [10.627, 8.585, 20.741], [8.786, 7.398, 18.994], [7.128, 1.842, 17.934], [8.405, 9.504, 14.946], [1.874, 1.923, 21.232], [8.877, 1.925, 21.23], [3.624, 9.832, 22.327], [8.88, 3.29, 22.707], [10.0, 3.427, 14.66], [0.585, 7.283, 13.331], [3.624, 4.584, 22.332], [7.129, 0.806, 20.938], [8.88, 1.958, 16.541], [5.377, 5.732, 22.758], [8.879, 8.539, 22.698], [9.629, 6.441, 17.206], [3.624, 8.584, 20.74], [3.288, 1.846, 14.462], [1.036, 8.673, 15.082], [3.064, 9.586, 14.504], [7.683, -0.192, 17.748], [6.578, 0.275, 14.263], [8.05, 4.663, 19.262], [4.651, 2.597, 15.726], [1.257, 3.036, 16.886], [7.184, 3.87, 17.366], [4.022, 5.953, 12.337], [3.737, 1.711, 17.014], [7.381, 7.99, 14.9], [3.23, 3.83, 18.562], [3.419, 5.88, 17.746], [5.73, 5.555, 17.335]]}, "run_times": ["melt and quench of 2 cells with the learned potential PET-MAD, 64 runs (158 atoms): 2,685 to 6,241 s each on 4 vCPUs (AMD EPYC, Intel Xeon).", "r²SCAN relaxation, 125 runs (158 atoms): 138 to 780 s each on 16 vCPUs (AMD EPYC, Intel Xeon).", "HSE06 single point, 4 runs (158 atoms): 514 to 1,085 s each on 16 vCPUs (AMD EPYC, Intel Xeon)."]}